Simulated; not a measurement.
{"formula": "BaMgRu2O8", "space_group": "P-3", "property": "Bader charges", "method": {"name": "r²SCAN, with Bader's analysis of the density", "program": "our DFT code", "known_error": "In our tests on over 100 crystals, our DFT code's and VASP's mean charges of an element differed by 0.01 e in the median, and by about 0.3 e at most, in perchlorates, where our DFT code's match a calculation with all the electrons."}, "notes": ["Sites are numbered by element in the order of the structure's list, and are given only where an element's atoms differ by 0.05 e or more.", "A Bader charge is not an oxidation state: in a salt it's usually smaller, and in an alloy it also counts how the atoms share the space.", "Our own script averages the atoms' charges, and gives any maximum of the density on a bond between two like atoms of a non-metal or metalloid to those atoms.", "The remaining notes are on the crystal's structure and ground state.", "r²SCAN can choose the wrong magnetic order, or give one to a crystal that really has none."], "caution": "The crystal's structure or ground state is in some doubt; see the notes after the results.", "structure": {"cell": {"a": 5.39, "c": 7.398}, "sites": [["Ba", "1a", 0, 0, 0], ["Mg", "1b", 0, 0, 0.5], ["Ru", "2d", "1/3", "2/3", 0.2697], ["O", "2d", "1/3", "2/3", 0.0304], ["O", "6g", 0.0546, 0.3182, 0.3242]], "relaxed_in": "r²SCAN", "starting_structure": "a calculated one from the Alexandria database"}, "values": {"mean_charges_e": {"Ba": 1.68, "Mg": 1.77, "Ru": 2.12, "O": -0.96}, "charges_of_unlike_sites_e": {"O1": -0.87, "O2": -0.99}, "mean_basin_volumes_Å3": {"Ba": 24.3, "Mg": 4.6, "Ru": 12.8, "O": 16.5}}, "ground_state": {"method": "r²SCAN", "program": "our DFT code", "energy_above_hull_meV_per_atom": 95, "magnetic_order": "antiferromagnetic"}, "notes_on_the_results": {"notes": ["The remaining notes are on the crystal's structure and ground state.", "Without a U, the gap in r²SCAN of a compound with moments on an open d shell can be several times too narrow.", "The ground state leaves out spin–orbit coupling, which is strong on Ru, and can change or remove the moments, and with them the order and any gap."]}, "run_times": {"this_property": ["Our DFT code, r²SCAN single point with Bader charges (24 atoms, 96 k-points, spin-polarised): 18 s on 16 vCPUs (AMD EPYC)."]}}